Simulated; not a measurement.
{"subject": "A step of wet etching: the Si–Ge bond of Si(GeH₃)(OH)₂–GeH₃, attacked in water by water, with 2 further water molecules", "context": "The cluster is a free molecule that stands for one site of SiGe, with no lattice to hold it. The etchant is met in rinses and every aqueous bath. Clusters and etchants are crossed systematically, so this needn't be a workable etch, and one step's rate isn't a film's etch rate.", "cluster_smiles": "O[Si:1](O)([GeH3])[GeH3:2]", "etchant_smiles": "[OH2:3]", "numbered_atoms": "1 is the centre, 2 leaves it, and 3 or an atom like it attacks. Protons on N, O, S and halogens are free to move, so the names are of the starting forms.", "total_charge": 0, "method": {"search": "A learned potential (OrbMol-v2), with a correction for the solvent that we fitted to DFT, searched at random for the complexes, intermediates and saddles, with protons passing directly or by way of the other molecules. It kept only paths on which the named etchant breaks the named bond, though a water may bind the centre too, and which leave the cluster's other bonds whole. So an attack by another of the molecules, on another bond or on a capping group may be faster. Most of that search ran on a quicker network that we taught to copy the potential, which then refined the lowest. All structures are closed shells, so no path by way of radicals, or of the solid's own electrons and holes, was searched.", "structures_and_vibrations": "B3LYP-D4 in PySCF, in a C-PCM continuum of water with SMD's radii (but at least 2 Å for metals), then converged the lowest candidates, followed each saddle downhill to both its ends by relaxations in short steps, and gave the vibrations, by differences of its forces. Its basis is def2-SVP on H to F, and def2-TZVP on heavier atoms without the main groups' f functions, with diffuse functions on N, chalcogens and halogens. Every structure, vibration and energy here is from DFT or beyond. ", "energies": "Final energies are single points by PySCF, in the def2-TZVPD basis with density fitting, in SMD's continuum of water at 25 °C, with SMD18's radii for Br and I and at least 2 Å for each metal. Elements past Kr have def2's scalar-relativistic core potentials, and there is no other relativity, no spin–orbit coupling and no counterpoise correction. The second continuum is C-PCM, with 1.2 times the van der Waals radii (1.32 Å for H, and at least 2.4 Å for metals) and no surface tensions. The values in a vacuum are on the same structures. There most ions with two or more negative charges don't bind their last electrons, which only the basis holds in. CCSD(T) is a composite estimate of its basis limit in a vacuum, with ωB97M-V's solvation energy added: Hartree–Fock in quadruple zeta, MP2's correlation extrapolated from triple and quadruple zeta (both by PySCF), and Psi4's DLPNO-CCSD(T) less its local MP2 in triple zeta, with its normal cut-offs, but for a tight one on pairs and looser ones on triples. The bases are jun-cc-pV(n+d)Z for H, B to F and Al to Cl, cc-pwCVnZ for the d block, and aug-cc-pwCVnZ less its highest diffuse shell for the heavier p block, with core potentials from Cu on. The d block's outer cores and the heavier p block's d shells are correlated, and other cores are frozen. On 14 small reactions of ours, the local approximation was 0.014 eV (0.6% of their mean size) from canonical CCSD(T) on average, and at most 0.04 eV (3%), and bound every complex a little too weakly.", "charges_and_bond_orders": "Charges, Wiberg's bond orders (both in intrinsic atomic orbitals) and frontier levels are ωB97M-V's in SMD. Atoms are numbered by their lines in that point's own structure, and angles are in degrees.", "free_energies": "A free energy adds to each method's energy the zero-point and thermal terms of a rigid rotor and harmonic oscillator, with Grimme's free-rotor entropy for soft modes, at 1 mol/L. Each state is the lowest arrangement that was found for it, with no symmetry number or entropy of conformers, so values are for one bond. Changes of conformer and of hydrogen bonds, the moves of protons away from an intermediate's centre or within the reactants' and products' complexes, and a metal's uptake of water are all taken to be fast.", "barriers_and_rates": "The barrier is the largest rise in free energy along the path, from the separate reactants, their complex, or any intermediate that is reached before that rise's top. B3LYP-D4, with estimated thermal terms, judges which minima off the path are so reached. But where such a minimum seemed deep enough to raise the barrier, and its way in lay within about 30 kJ/mol of that top, ωB97M-V at 25 °C settles it for all methods. Every method's barrier is along the path that is lowest by ωB97M-V, which needn't be its own lowest. Rates are Eyring's, with no tunnelling or recrossing. The continuum is that of pure water at 25 °C at every temperature, which is a rough stand-in for a hot or concentrated bath, and its own entropy is counted in the energy. Bringing molecules together costs a gas's entropy here, so a barrier from the separate reactants probably grows too fast with temperature, by roughly 15 kJ/mol in 100 K, and these rates give no reliable activation energy."}, "known_errors": "These calculations missed their check against measurements, in every method. On 31 measured rates of molecules in water, ωB97M-V's barriers are 13 kJ/mol (17%) off on average, which is over a hundredfold in rate. It orders 49 of 53 clearly different pairs of molecules' rates rightly, but its differences are about as far off as the measured ones are large. Against 19 etch rates of Si, Ge and their compounds, each taken as one site's barrier, it's 27 kJ/mol (30%) off, and orders only 16 of 21 clear pairs rightly, so it doesn't predict selectivities. Its 22 activation energies are 30 kJ/mol (51%) too low on average. No molecule tested an oxidation, fluoride's attack on Si, or any bond of Si or Ge but Si–O, and nothing tested HfO₂, ZrO₂, a low-k film or any III–V compound but AlN. For bonds of Ge, ωB97M-V rightly makes SiGe slower than Si in TMAH, but with a barrier 40 kJ/mol (46%) too high. That of Ge in H₂O₂ is 57 (83%) too high, which wrongly makes it slower than Si there, though it really etches far faster. In our own tests, three new searches in place of the one, with an earlier and less thorough way of following them up, moved 102 barriers by 4 kJ/mol (6%) on average, 13 of them by over 10, and by at most 26. Converging and vibrating the structures again in a triple-zeta basis on every atom moved 21 smaller cases' barriers by 1.2 kJ/mol (1.4%) on average, and by at most 4. The forces leave out the grid's response. Adding it, on a finer grid, moved 34 structures' free energies by 0.3 kJ/mol on average (0.4% of a typical barrier), and by at most 3.", "separate_reactants": {"about": "The zero of every level is the cluster alone at 1 mol/L, and the etchant together with its waters at 18.4 mol/L, which is pure water's 55.3 shared among such clusters, each in the continuum.", "cluster": {"centre": "Si2", "centre's_charge": 1.14, "centre's_neighbours": [{"atoms": "Si2–Ge5", "group": "GeH₃, which leaves", "length_ang": 2.399, "bond_order": 0.91, "charge": 0.15}, {"atoms": "Si2–O1", "group": "OH", "length_ang": 1.664, "bond_order": 0.75, "charge": -0.91, "hydrogen_bonds_accepted": 0, "angle_from_the_leaving_atom": 110}, {"atoms": "Si2–O3", "group": "OH", "length_ang": 1.664, "bond_order": 0.75, "charge": -0.91, "hydrogen_bonds_accepted": 0, "angle_from_the_leaving_atom": 110}, {"atoms": "Si2–Ge4", "group": "GeH₃", "length_ang": 2.386, "bond_order": 0.94, "charge": 0.19, "angle_from_the_leaving_atom": 115}], "highest_filled_eV": -9.09, "lowest_empty_eV": 0.843}, "etchant_with_its_waters": {"molecules": "3 H₂O", "highest_filled_eV": -11.383}}, "mechanism": "associative: the centre takes a new group, and the bond breaks afterwards", "lowest_path_found": [{"point": "the reactants' complex", "molecules": "Ge₂SiH₈O₂ + 3 H₂O", "free_energy_at_25_C_kJ_per_mol": {"ωB97M-V": 10.0, "PBE0-D3(BJ)": 4.6, "r²SCAN-D4": 3.1, "LC-ωPBE-D3(BJ)": 11.8, "ωB97M-V in C-PCM": 8.7}, "energy_without_thermal_terms_by_ωB97M-V_kJ_per_mol": -43.5, "centre": "Si2", "centre's_charge": 1.15, "centre's_neighbours": [{"atoms": "Si2–Ge5", "group": "GeH₃, which leaves", "length_ang": 2.407, "bond_order": 0.9, "charge": 0.12}, {"atoms": "Si2–O1", "group": "OH", "length_ang": 1.652, "bond_order": 0.77, "charge": -0.94, "hydrogen_bonds_accepted": 0, "angle_from_the_leaving_atom": 109}, {"atoms": "Si2–O3", "group": "OH", "length_ang": 1.652, "bond_order": 0.77, "charge": -0.93, "hydrogen_bonds_accepted": 0, "angle_from_the_leaving_atom": 110}, {"atoms": "Si2–Ge4", "group": "GeH₃", "length_ang": 2.39, "bond_order": 0.94, "charge": 0.18, "angle_from_the_leaving_atom": 112}], "imaginary_modes_counted_as_real_per_cm": ["11i"]}, {"point": "saddle 1", "what": "Between the two ends of its descents, Si2–O7 forms.", "unstable_mode_per_cm": "91i", "that_mode_mostly_changes": ["Si2–O7"], "free_energy_at_25_C_kJ_per_mol": {"ωB97M-V": 54.9, "PBE0-D3(BJ)": 57.1, "r²SCAN-D4": 51.5, "LC-ωPBE-D3(BJ)": 61.6, "ωB97M-V in C-PCM": 59.1}, "energy_without_thermal_terms_by_ωB97M-V_kJ_per_mol": 1.9, "centre": "Si2", "centre's_charge": 1.2, "centre's_neighbours": [{"atoms": "Si2–Ge5", "group": "GeH₃, which leaves", "length_ang": 2.456, "bond_order": 0.83, "charge": 0.06}, {"atoms": "Si2–O1", "group": "OH", "length_ang": 1.676, "bond_order": 0.72, "charge": -0.9, "hydrogen_bonds_accepted": 0, "angle_from_the_leaving_atom": 100}, {"atoms": "Si2–O3", "group": "OH", "length_ang": 1.676, "bond_order": 0.72, "charge": -0.9, "hydrogen_bonds_accepted": 0, "angle_from_the_leaving_atom": 100}, {"atoms": "Si2–Ge4", "group": "GeH₃", "length_ang": 2.401, "bond_order": 0.9, "charge": 0.15, "angle_from_the_leaving_atom": 100}, {"atoms": "Si2–O7", "group": "OH₂", "length_ang": 2.238, "bond_order": 0.2, "charge": -0.75, "hydrogen_bonds_accepted": 0, "angle_from_the_leaving_atom": 177}]}, {"point": "intermediate 1", "what": "an adduct", "molecules": "Ge₂SiH₁₀O₃ + 2 H₂O", "free_energy_at_25_C_kJ_per_mol": {"ωB97M-V": 52.7, "PBE0-D3(BJ)": 53.6, "r²SCAN-D4": 46.5, "LC-ωPBE-D3(BJ)": 59.5, "ωB97M-V in C-PCM": 53.3}, "energy_without_thermal_terms_by_ωB97M-V_kJ_per_mol": 2.7, "centre": "Si2", "centre's_charge": 1.24, "centre's_neighbours": [{"atoms": "Si2–Ge5", "group": "GeH₃, which leaves", "length_ang": 2.503, "bond_order": 0.77, "charge": 0.01}, {"atoms": "Si2–O1", "group": "OH", "length_ang": 1.682, "bond_order": 0.71, "charge": -0.91, "hydrogen_bonds_accepted": 0, "angle_from_the_leaving_atom": 96}, {"atoms": "Si2–O3", "group": "OH", "length_ang": 1.684, "bond_order": 0.71, "charge": -0.91, "hydrogen_bonds_accepted": 0, "angle_from_the_leaving_atom": 97}, {"atoms": "Si2–Ge4", "group": "GeH₃", "length_ang": 2.409, "bond_order": 0.88, "charge": 0.13, "angle_from_the_leaving_atom": 94}, {"atoms": "Si2–O8", "group": "OH₂", "length_ang": 2.008, "bond_order": 0.32, "charge": -0.72, "hydrogen_bonds_accepted": 0, "angle_from_the_leaving_atom": 178}], "imaginary_modes_counted_as_real_per_cm": ["17i"]}, {"point": "saddle 2", "what": "Between the two ends of its descents, Si2–Ge5 breaks.", "unstable_mode_per_cm": "117i", "that_mode_mostly_changes": ["Si2–Ge5"], "free_energy_at_25_C_kJ_per_mol": {"ωB97M-V": 72.4, "PBE0-D3(BJ)": 73.8, "r²SCAN-D4": 65.9, "LC-ωPBE-D3(BJ)": 90.9, "ωB97M-V in C-PCM": 78.4}, "energy_without_thermal_terms_by_ωB97M-V_kJ_per_mol": 31.0, "centre": "Si2", "centre's_charge": 1.5, "centre's_neighbours": [{"atoms": "Si2–Ge5", "group": "GeH₃, which leaves", "length_ang": 3.338, "bond_order": 0.16, "charge": -0.38}, {"atoms": "Si2–O1", "group": "OH", "length_ang": 1.646, "bond_order": 0.76, "charge": -0.9, "hydrogen_bonds_accepted": 0, "angle_from_the_leaving_atom": 81}, {"atoms": "Si2–O3", "group": "OH", "length_ang": 1.648, "bond_order": 0.75, "charge": -0.9, "hydrogen_bonds_accepted": 0, "angle_from_the_leaving_atom": 78}, {"atoms": "Si2–Ge4", "group": "GeH₃", "length_ang": 2.379, "bond_order": 0.91, "charge": 0.17, "angle_from_the_leaving_atom": 80}, {"atoms": "Si2–O8", "group": "OH₂", "length_ang": 1.726, "bond_order": 0.57, "charge": -0.73, "hydrogen_bonds_accepted": 0, "angle_from_the_leaving_atom": 175}], "other_imaginary_modes_counted_as_real_per_cm": ["25i"]}, {"point": "intermediate 2", "what": "an intermediate with the bond broken and a new group on the centre", "molecules": "GeSiH₇O₃⁺ + GeH₃⁻ + 2 H₂O", "free_energy_at_25_C_kJ_per_mol": {"ωB97M-V": 71.2, "PBE0-D3(BJ)": 68.5, "r²SCAN-D4": 58.1, "LC-ωPBE-D3(BJ)": 88.4, "ωB97M-V in C-PCM": 74.7}, "energy_without_thermal_terms_by_ωB97M-V_kJ_per_mol": 30.3, "centre": "Si2", "centre's_charge": 1.55, "centre's_neighbours": [{"atoms": "Si2–Ge5", "group": "GeH₃, which leaves", "length_ang": 4.257, "bond_order": 0, "charge": -0.35}, {"atoms": "Si2–O1", "group": "OH", "length_ang": 1.64, "bond_order": 0.78, "charge": -0.9, "hydrogen_bonds_accepted": 0, "angle_from_the_leaving_atom": 95}, {"atoms": "Si2–O3", "group": "OH", "length_ang": 1.622, "bond_order": 0.83, "charge": -0.92, "hydrogen_bonds_accepted": 0, "angle_from_the_leaving_atom": 44}, {"atoms": "Si2–Ge4", "group": "GeH₃", "length_ang": 2.373, "bond_order": 0.93, "charge": 0.19, "angle_from_the_leaving_atom": 154}, {"atoms": "Si2–O7", "group": "OH₂", "length_ang": 1.708, "bond_order": 0.58, "charge": -0.77, "hydrogen_bonds_accepted": 0, "angle_from_the_leaving_atom": 75}]}, {"point": "saddle 3", "what": "Between the two ends of its descents, H10 moves from O3 to Ge5.", "unstable_mode_per_cm": "1343i", "that_mode_mostly_changes": ["O3–H10", "Ge5–H10"], "free_energy_at_25_C_kJ_per_mol": {"ωB97M-V": 79.5, "PBE0-D3(BJ)": 73.1, "r²SCAN-D4": 57.7, "LC-ωPBE-D3(BJ)": 90.5, "ωB97M-V in C-PCM": 84.6}, "energy_without_thermal_terms_by_ωB97M-V_kJ_per_mol": 49.5, "centre": "Si2", "centre's_charge": 1.54, "centre's_neighbours": [{"atoms": "Si2–Ge5", "group": "GeH₃, which leaves", "length_ang": 4.169, "bond_order": 0, "charge": -0.09}, {"atoms": "Si2–O1", "group": "OH", "length_ang": 1.649, "bond_order": 0.75, "charge": -0.91, "hydrogen_bonds_accepted": 0, "angle_from_the_leaving_atom": 105}, {"atoms": "Si2–O3", "group": "OH", "length_ang": 1.591, "bond_order": 0.97, "charge": -1.02, "hydrogen_bonds_accepted": 0, "angle_from_the_leaving_atom": 38}, {"atoms": "Si2–Ge4", "group": "GeH₃", "length_ang": 2.379, "bond_order": 0.91, "charge": 0.16, "angle_from_the_leaving_atom": 148}, {"atoms": "Si2–O7", "group": "OH₂", "length_ang": 1.74, "bond_order": 0.53, "charge": -0.75, "hydrogen_bonds_accepted": 0, "angle_from_the_leaving_atom": 74}], "other_changing_bonds": [{"atoms": "O3–H10", "length_ang": 1.259, "bond_order": 0.37}, {"atoms": "Ge5–H10", "length_ang": 1.828, "bond_order": 0.56}]}, {"point": "the products' complex", "molecules": "GeSiH₆O₃ + GeH₄ + 2 H₂O", "free_energy_at_25_C_kJ_per_mol": {"ωB97M-V": -80.9, "PBE0-D3(BJ)": -66.9, "r²SCAN-D4": -81.0, "LC-ωPBE-D3(BJ)": -72.2, "ωB97M-V in C-PCM": -80.3}, "energy_without_thermal_terms_by_ωB97M-V_kJ_per_mol": -126.6, "centre": "Si2", "centre's_charge": 1.58, "centre's_neighbours": [{"atoms": "Si2–Ge5", "group": "GeH₄, which leaves", "length_ang": 4.2, "bond_order": 0, "charge": 0.38}, {"atoms": "Si2–O1", "group": "OH", "length_ang": 1.649, "bond_order": 0.76, "charge": -0.91, "hydrogen_bonds_accepted": 0}, {"atoms": "Si2–O3", "group": "OH", "length_ang": 1.64, "bond_order": 0.76, "charge": -0.94, "hydrogen_bonds_accepted": 0}, {"atoms": "Si2–Ge4", "group": "GeH₃", "length_ang": 2.382, "bond_order": 0.88, "charge": 0.13}, {"atoms": "Si2–O8", "group": "OH", "length_ang": 1.642, "bond_order": 0.75, "charge": -0.93, "hydrogen_bonds_accepted": 0}]}], "barrier": {"at_25_C_kJ_per_mol": {"ωB97M-V": 79.5, "PBE0-D3(BJ)": 73.8, "r²SCAN-D4": 65.9, "LC-ωPBE-D3(BJ)": 90.9, "ωB97M-V in C-PCM": 84.6}, "range_over_the_methods_kJ_per_mol": 25.0, "that_range_as_percent_of_ωB97M-V's_barrier": 31, "by_ωB97M-V_it_runs": "from the separate reactants to saddle 3", "its_parts_by_ωB97M-V_kJ_per_mol": {"energy_in_a_vacuum": 69.2, "the_continuum": -19.7, "zero_point_energy": -11.9, "thermal_enthalpy": -2.0, "minus_T_times_entropy": 43.8}, "the_same_rise_by_the_structures'_B3LYP-D4_kJ_per_mol": 75.1}, "rates": [{"celsius": 25, "barrier_by_ωB97M-V_kJ_per_mol": 79.5, "log10_of_the_rate_per_second_in_pure_water": {"ωB97M-V": -1.1, "PBE0-D3(BJ)": -0.1, "r²SCAN-D4": 1.2, "LC-ωPBE-D3(BJ)": -3.1, "ωB97M-V in C-PCM": -2.0}}, {"celsius": 80, "barrier_by_ωB97M-V_kJ_per_mol": 88.2, "log10_of_the_rate_per_second_in_pure_water": {"ωB97M-V": -0.2, "PBE0-D3(BJ)": 0.7, "r²SCAN-D4": 1.8, "LC-ωPBE-D3(BJ)": -1.9, "ωB97M-V in C-PCM": -0.9}}, {"celsius": 160, "barrier_by_ωB97M-V_kJ_per_mol": 100.9, "log10_of_the_rate_per_second_in_pure_water": {"ωB97M-V": 0.8, "PBE0-D3(BJ)": 1.5, "r²SCAN-D4": 2.4, "LC-ωPBE-D3(BJ)": -0.6, "ωB97M-V in C-PCM": 0.2}}], "another_path": {"mechanism": "direct: no adduct of the new group was found to lie on the path", "points": ["the reactants' complex", {"point": "saddle 4", "what": "Between the two ends of its descents, Si2–O8 forms and Si2–Ge5 breaks.", "unstable_mode_per_cm": "121i", "that_mode_mostly_changes": ["Si2–Ge5"], "free_energy_at_25_C_kJ_per_mol": {"ωB97M-V": 84.3, "PBE0-D3(BJ)": 86.3, "r²SCAN-D4": 79.0, "LC-ωPBE-D3(BJ)": 102.3, "ωB97M-V in C-PCM": 89.3}, "energy_without_thermal_terms_by_ωB97M-V_kJ_per_mol": 41.9, "centre": "Si2", "centre's_charge": 1.48, "centre's_neighbours": [{"atoms": "Si2–Ge5", "group": "GeH₃, which leaves", "length_ang": 3.276, "bond_order": 0.2, "charge": -0.35}, {"atoms": "Si2–O1", "group": "OH", "length_ang": 1.648, "bond_order": 0.76, "charge": -0.9, "hydrogen_bonds_accepted": 0, "angle_from_the_leaving_atom": 81}, {"atoms": "Si2–O3", "group": "OH", "length_ang": 1.648, "bond_order": 0.76, "charge": -0.9, "hydrogen_bonds_accepted": 0, "angle_from_the_leaving_atom": 83}, {"atoms": "Si2–Ge4", "group": "GeH₃", "length_ang": 2.372, "bond_order": 0.93, "charge": 0.18, "angle_from_the_leaving_atom": 79}, {"atoms": "Si2–O8", "group": "OH₂", "length_ang": 1.752, "bond_order": 0.54, "charge": -0.73, "hydrogen_bonds_accepted": 0, "angle_from_the_leaving_atom": 174}], "other_imaginary_modes_counted_as_real_per_cm": ["17i"]}, "intermediate 2", "saddle 3", "the products' complex"], "barrier_at_25_C_kJ_per_mol": {"ωB97M-V": 84.3, "PBE0-D3(BJ)": 86.3, "r²SCAN-D4": 79.0, "LC-ωPBE-D3(BJ)": 102.3, "ωB97M-V in C-PCM": 89.3}}, "net_reaction": {"about": "That bond's reaction with the neutral reagent, between separate molecules in the continuum with no explicit water, each at 1 mol/L but for water, which is pure. Against eight measured equilibria, ωB97M-V's net reactions are 28 kJ/mol (109%) too favourable for the four in which HF replaces a borate's OH, and 6 (47%) off on average for the rest.", "smiles": "O + O[Si](O)([GeH3])[GeH3] >> O[Si](O)(O)[GeH3] + [GeH4]", "free_energy_at_25_C_kJ_per_mol": {"ωB97M-V": -110.1, "PBE0-D3(BJ)": -94.5, "r²SCAN-D4": -108.8, "LC-ωPBE-D3(BJ)": -100.9, "CCSD(T)": -106.2, "ωB97M-V in C-PCM": -114.1}, "energy_without_thermal_terms_by_ωB97M-V_kJ_per_mol": -93.9}, "other_saddles_or_held_points": {"about": "These are the structures' own B3LYP-D4 energies, with no thermal terms, above the reactants' complex. None is on the paths above.", "list": [{"between": ["the products' complex", "an intermediate with the bond broken and a new group on the centre"], "is_a_saddle": true, "energy_kJ_per_mol": 67.5, "changing_bonds_ang": ["O–H 1.15", "O–H 1.28"]}, {"between": ["the reactants' complex", "an intermediate with the bond broken and a new group on the centre"], "is_a_saddle": true, "energy_kJ_per_mol": 85.7, "changing_bonds_ang": ["Si–Ge 3.07", "O–H 1.46", "O–H 1.05"]}, {"between": ["the reactants' complex", "an adduct"], "is_a_saddle": true, "energy_kJ_per_mol": 90.2, "changing_bonds_ang": ["O–H 1.02", "O–H 1.26", "O–H 1.16"]}]}, "starts_in_the_search": 9375, "series": ["Si–GeH₃, with OH or GeH₃ on the centre, in which what changes is the number of GeH₃ groups on the centre", "Si(GeH₃)–GeH₃, with H or OH on the centre, in which what changes is the number of OH groups on the centre", "Si(GeH₃)–GeH₃, with OH or F on the centre, in which what changes is the number of F groups on the centre", "M(OH)₂ with two M′H₃ groups, one of which leaves, in which what changes is the elements M and M′", "Si(GeH₃)(OH)₂–GeH₃ with each etchant"], "structures_ang": {"the separate cluster": ["O -1.335 -1.035 1.150", "Si -0.541 0.064 0.185", "O -1.574 1.255 -0.349", "Ge 1.015 1.164 1.622", "Ge 0.428 -1.064 -1.697", "H -1.884 -1.717 0.731", "H -2.167 1.060 -1.092", "H 0.290 1.842 2.804", "H 2.030 0.153 2.190", "H 1.793 2.245 0.845", "H 1.190 -0.071 -2.600", "H 1.421 -2.152 -1.238", "H -0.665 -1.744 -2.552"], "the reactants' complex": ["O -0.082 0.823 1.804", "Si 0.155 -0.705 1.221", "O -1.254 -1.424 0.746", "Ge 0.974 -2.021 3.040", "Ge 1.703 -0.630 -0.620", "O -2.487 -0.517 -1.461", "O -0.075 2.820 0.018", "O -1.049 1.695 -2.316", "H -0.082 1.577 1.152", "H 0.833 3.108 -0.163", "H -0.008 -2.018 4.233", "H 2.329 -1.480 3.547", "H 1.190 -3.489 2.613", "H 2.819 0.413 -0.383", "H 1.024 -0.284 -1.964", "H 2.394 -2.001 -0.808", "H -2.471 -1.167 -2.180", "H -1.699 -1.100 -0.085", "H -1.997 0.263 -1.811", "H -0.405 2.463 -0.840", "H -1.517 2.305 -2.908", "H -0.294 1.370 -2.835"], "saddle 1": ["O -0.894 1.728 -0.782", "Si 0.185 0.448 -0.855", "O -0.148 -0.782 -1.943", "Ge 1.269 -0.171 1.195", "Ge 2.063 1.539 -2.004", "O -1.219 -3.189 0.618", "O -1.594 -0.520 0.096", "O -2.371 0.712 2.422", "H -0.569 2.554 -1.170", "H 0.434 -0.807 -2.717", "H 1.223 -1.695 1.457", "H 0.630 0.518 2.424", "H 2.764 0.235 1.185", "H 1.747 2.124 -3.411", "H 3.264 0.579 -2.225", "H 2.644 2.729 -1.192", "H -0.271 -3.261 0.814", "H -1.344 -3.727 -0.180", "H -1.889 -0.092 0.937", "H -1.478 -1.481 0.292", "H -1.545 1.053 2.801", "H -2.900 1.505 2.238"], "intermediate 1": ["O 0.175 -0.568 -1.901", "Si 0.298 -0.503 -0.225", "O -1.061 -0.898 0.688", "Ge 2.062 0.788 0.788", "Ge 1.481 -2.691 0.051", "O -1.268 2.503 1.780", "O -2.887 1.073 -1.969", "O -0.641 1.250 -0.511", "H 0.499 -1.388 -2.300", "H -1.055 -1.789 1.066", "H 1.672 2.172 1.365", "H 3.184 1.041 -0.251", "H 2.719 -0.011 1.940", "H 1.492 -3.220 1.518", "H 2.990 -2.637 -0.335", "H 0.928 -3.894 -0.777", "H -1.822 1.950 2.354", "H -0.422 2.575 2.251", "H -2.701 1.171 -2.917", "H -3.271 0.185 -1.888", "H -1.470 1.180 -1.063", "H -0.901 1.710 0.334"], "saddle 2": ["O -0.022 -0.563 -1.831", "Si 0.009 -0.185 -0.229", "O -0.856 -1.183 0.756", "Ge 1.993 0.728 0.713", "Ge 1.905 -2.932 -0.162", "O -1.254 2.812 1.573", "O -3.023 1.309 -1.899", "O -1.074 1.155 -0.321", "H 0.558 -1.321 -2.031", "H -0.419 -2.019 1.000", "H 1.750 2.167 1.233", "H 3.102 0.775 -0.352", "H 2.460 -0.140 1.895", "H 1.013 -3.528 1.036", "H 3.298 -3.125 0.589", "H 1.970 -4.303 -0.978", "H -1.711 2.442 2.346", "H -0.348 2.992 1.878", "H -2.725 1.383 -2.821", "H -3.570 0.506 -1.873", "H -1.882 1.201 -0.984", "H -1.174 1.830 0.463"], "intermediate 2": ["O -1.046 0.420 2.154", "Si -0.430 1.056 0.773", "O -1.461 1.173 -0.473", "Ge 0.544 3.153 1.307", "Ge -2.488 -1.648 -1.792", "O 1.029 -0.974 -1.997", "O 0.764 -0.052 0.258", "O 2.412 -1.044 1.891", "H -1.468 -0.455 2.145", "H -1.867 0.331 -0.875", "H 1.604 2.969 2.408", "H 1.216 3.740 0.054", "H -0.536 4.129 1.806", "H -2.818 -2.984 -0.985", "H -1.212 -2.288 -2.544", "H -3.484 -1.948 -3.001", "H 0.181 -1.416 -2.242", "H 1.158 -0.274 -2.659", "H 1.450 -0.475 0.913", "H 0.874 -0.434 -0.757", "H 2.252 -1.990 2.042", "H 3.328 -0.988 1.573"], "saddle 3": ["O -1.093 0.416 2.223", "Si -0.561 0.897 0.739", "O -1.607 0.888 -0.459", "Ge 0.610 2.935 1.103", "Ge -2.412 -1.684 -1.961", "O 1.176 -1.021 -2.002", "O 0.623 -0.315 0.343", "O 2.573 -0.758 1.901", "H -1.601 -0.408 2.302", "H -1.969 -0.162 -1.052", "H 1.753 2.733 2.120", "H 1.227 3.434 -0.219", "H -0.329 4.032 1.643", "H -2.863 -2.953 -1.147", "H -1.207 -2.318 -2.774", "H -3.502 -1.670 -3.096", "H 0.379 -1.457 -2.365", "H 1.337 -0.261 -2.586", "H 1.413 -0.511 0.983", "H 0.853 -0.583 -0.644", "H 2.322 -1.311 2.659", "H 2.878 0.079 2.290"], "the products' complex": ["O -1.470 -2.380 -0.400", "Si -1.261 -0.744 -0.435", "O -0.159 -0.395 -1.597", "Ge -3.400 0.178 -0.933", "Ge 2.589 -1.677 0.959", "O 0.999 1.830 1.330", "O 1.103 1.974 -1.434", "O -0.741 -0.261 1.047", "H -0.694 -2.925 -0.191", "H 0.292 0.493 -1.587", "H -4.445 -0.169 0.150", "H -3.944 -0.326 -2.288", "H -3.309 1.717 -1.014", "H 3.967 -2.361 1.044", "H 1.562 -2.678 0.402", "H 2.160 -1.226 2.365", "H 1.825 1.541 1.750", "H 0.691 2.584 1.858", "H 0.567 2.718 -1.748", "H 1.114 2.058 -0.453", "H -0.129 0.507 1.148", "H 2.682 -0.458 0.029"], "saddle 4": ["O 0.657 1.714 0.332", "Si 0.316 0.136 -0.001", "O 1.374 -0.985 0.581", "Ge -0.738 -0.548 -2.013", "Ge 2.707 0.640 -2.182", "O -1.236 1.483 3.225", "O -2.580 -1.933 1.215", "O -0.999 0.053 1.153", "H 1.372 2.048 -0.239", "H 1.439 -1.099 1.543", "H -0.962 0.685 -2.906", "H 0.146 -1.562 -2.759", "H -2.115 -1.209 -1.739", "H 3.435 -0.765 -2.387", "H 4.050 1.476 -1.942", "H 2.587 0.984 -3.737", "H -1.371 2.418 2.997", "H -0.431 1.470 3.769", "H -2.773 -2.169 0.291", "H -2.176 -2.728 1.599", "H -1.630 -0.763 1.202", "H -1.073 0.651 1.997"]}, "run_times": ["search by a learned potential (OrbMol-v2) plus a model of solvation, 4 runs (9 to 22 atoms): 26 to 903 s each on 16 vCPUs (AMD EPYC, Intel Xeon).", "convergence of saddles, with the descents to their ends, by B3LYP-D4 in C-PCM water, in PySCF, 8 runs (22 atoms): 375 to 1,187 s each on 8 vCPUs (AMD EPYC).", "relaxation of the lowest candidates by B3LYP-D4 in C-PCM water, in PySCF, 5 runs (22 atoms): 51 to 536 s each on 8 vCPUs (AMD EPYC).", "vibrations by B3LYP-D4 in C-PCM water, in PySCF, 9 runs (13 to 22 atoms): 135 to 580 s each on 16 vCPUs (AMD EPYC, Intel Xeon).", "def2-TZVPD single points in PySCF, in four functionals in SMD water, and in ωB97M-V also in C-PCM and a vacuum, 15 runs (3 to 22 atoms): 18 to 712 s each on 4 vCPUs (AMD EPYC).", "relaxation of the lowest candidates by B3LYP-D4 in C-PCM water, in PySCF, 5 runs (3 to 13 atoms): 17 to 197 s each on 4 vCPUs (AMD EPYC).", "vibrations by B3LYP-D4 in C-PCM water, in PySCF, 4 runs (3 to 11 atoms): 7 to 237 s each on 4 vCPUs (AMD EPYC, Intel Xeon).", "search by a learned potential (OrbMol-v2) plus a model of solvation, 2 runs (3 to 5 atoms): 10 to 15 s each on 4 vCPUs (AMD EPYC)."]}